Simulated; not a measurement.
{"material": "amorphous Zn₀.₆Sc₀.₄O₁.₂ on GaN", "family": "amorphous insulators on GaN and silicon carbide", "design": {"channel": "GaN", "host": "Zn", "guest": "Sc", "share": 0.4, "nitrogen": 0}, "what": "one periodic stack of amorphous Zn₀.₆Sc₀.₄O₁.₂ and GaN(0001), with two interfaces", "formula": "Ga120Sc24Zn36H18N120O81", "method": "Quenched from the melt with the learned potential PET-MAD, and partly relaxed in r²SCAN with the channel's inner planes held. The barriers use this stack's line-up, HSE06 edges for the channel, and dielectric-dependent PBE0 edges for the vibrating glass. The channel is two mirrored halves, whose backs are capped with hydrogen and face each other across a gap.", "check_against_measurements": {"summary": "Barriers for holes were compared with 18 photoemission values from three groups, mostly of simple oxides on GaN. A change of insulator within one group's values was 0.63 eV off, against 1.03 eV for predicting no change, but among the metal oxides alone it was hardly better than predicting no change. Barriers for electrons failed the same check (1.6 eV off, no better than no change), and oxynitrides, the interface's own dipole and the other properties are unchecked.", "properties": {"barrier for holes": {"bar": "missed, with an error in a change of 0.63 eV, where 0.5 was allowed and predicting no change gives 1.03", "least_change_taken_as_resolved": "0.65 eV"}}, "failed": {"barrier for electrons": "an error in a change of 1.63 eV, against a bar of 0.50 and 1.60 for predicting no change"}}, "known_limit": "Against 12 measured cases on GaN and SiC, ten of this method's conduction edges were within about 0.8 eV, as often high as low. MgO's was about 3 eV too low, and that of an oxide of Al and Ti 1.5 eV too high. So a change in the barrier for electrons between insulators was no better than predicting none.", "caveats": ["By our own rule, a cell is partly crystallised if its cations' strongest Bragg peak is over half a perfect crystal's. Glassy ones have 0.15 to 0.4 of it, and some lie between.", "The hybrid's gaps of these glasses can miss those of real films by about 2 eV either way. Silica's is 9.9 eV against a measured 8.9 (Afanas'ev and Stesmans, 2000), and MgO's barriers on GaN are 2.3 eV for holes and 0.1 for electrons, against a measured 1.2 and 2.8 (Supardan and colleagues, 2019)."], "against_photoemission": "This very pair wasn't compared. In the check's ZnO on GaN, the barrier for holes is 0.71 eV below one group's measured value. This design may miss by another amount.", "quench_ps": 13.8, "partly_crystallised": false, "strongest_bragg_peak_of_the_cations": 0.413, "barriers_ev": {"electrons": 0.666, "holes": 0.561}, "r2scan_gap_at_one_k_point_ev": 2.174, "largest_force_left_ev_angstrom": 0.071, "structure_from_learned_potential": {"lattice_angstrom": [[9.567, 5.524, 0.0], [-9.567, 5.524, 0.0], [0.0, 0.0, 48.973]], "sites_fractional": [["Ga", 0.9979, 0.4996, 0.5713], ["Ga", 0.1617, 0.8303, 0.5711], ["Ga", 0.9996, 0.9991, 0.5729], ["Ga", 0.1674, 0.3314, 0.5728], ["Ga", 0.3321, 0.6657, 0.5733], ["Ga", 0.3328, 0.1655, 0.574], ["Ga", 0.4983, 0.5005, 0.5727], ["Ga", 0.6661, 0.8344, 0.5733], ["Ga", 0.4986, 0.9981, 0.5717], ["Ga", 0.6654, 0.3311, 0.5738], ["Ga", 0.8318, 0.6666, 0.5712], ["Ga", 0.8363, 0.1687, 0.5724], ["N", 0.1666, 0.6655, 0.5592], ["N", 0.3315, 0.9994, 0.5599], ["N", 0.1675, 0.1654, 0.56], ["N", 0.3315, 0.4994, 0.5598], ["N", 0.4986, 0.8312, 0.5598], ["N", 0.4993, 0.3324, 0.5608], ["N", 0.6642, 0.6673, 0.5596], ["N", 0.833, 0.0002, 0.5601], ["N", 0.6672, 0.1664, 0.5601], ["N", 0.8292, 0.4972, 0.5595], ["N", 0.9975, 0.8334, 0.5588], ["N", 0.0021, 0.3336, 0.5595], ["Ga", 0.1672, 0.6665, 0.5196], ["Ga", 0.3332, 0.0004, 0.5199], ["Ga", 0.167, 0.1665, 0.5201], ["Ga", 0.333, 0.5, 0.52], ["Ga", 0.4999, 0.8327, 0.5199], ["Ga", 0.5, 0.3331, 0.5204], ["Ga", 0.6661, 0.6669, 0.5198], ["Ga", 0.8332, 0.9998, 0.52], ["Ga", 0.667, 0.1671, 0.52], ["Ga", 0.8324, 0.4993, 0.5197], ["Ga", 0.9997, 0.8337, 0.5193], ["Ga", 0.0005, 0.3332, 0.5197], ["N", 0.0, 0.5, 0.5068], ["N", 0.1667, 0.8333, 0.5068], ["N", 0.0, 0.0, 0.5068], ["N", 0.1667, 0.3333, 0.5068], ["N", 0.3333, 0.6667, 0.5068], ["N", 0.3333, 0.1667, 0.5068], ["N", 0.5, 0.5, 0.5068], ["N", 0.6667, 0.8333, 0.5068], ["N", 0.5, 0.0, 0.5068], ["N", 0.6667, 0.3333, 0.5068], ["N", 0.8333, 0.6667, 0.5068], ["N", 0.8333, 0.1667, 0.5068], ["Ga", 0.0, 0.5, 0.4669], ["Ga", 0.1667, 0.8333, 0.4669], ["Ga", 0.0, 0.0, 0.4669], ["Ga", 0.1667, 0.3333, 0.4669], ["Ga", 0.3333, 0.6667, 0.4669], ["Ga", 0.3333, 0.1667, 0.4669], ["Ga", 0.5, 0.5, 0.4669], ["Ga", 0.6667, 0.8333, 0.4669], ["Ga", 0.5, 0.0, 0.4669], ["Ga", 0.6667, 0.3333, 0.4669], ["Ga", 0.8333, 0.6667, 0.4669], ["Ga", 0.8333, 0.1667, 0.4669], ["N", 0.1667, 0.6667, 0.4538], ["N", 0.3333, 1.0, 0.4538], ["N", 0.1667, 0.1667, 0.4538], ["N", 0.3333, 0.5, 0.4538], ["N", 0.5, 0.8333, 0.4538], ["N", 0.5, 0.3333, 0.4538], ["N", 0.6667, 0.6667, 0.4538], ["N", 0.8333, 1.0, 0.4538], ["N", 0.6667, 0.1667, 0.4538], ["N", 0.8333, 0.5, 0.4538], ["N", 0.0, 0.8333, 0.4538], ["N", 1.0, 0.3333, 0.4538], ["Ga", 0.1667, 0.6667, 0.4138], ["Ga", 0.3333, 1.0, 0.4138], ["Ga", 0.1667, 0.1667, 0.4138], ["Ga", 0.3333, 0.5, 0.4138], ["Ga", 0.5, 0.8333, 0.4138], ["Ga", 0.5, 0.3333, 0.4138], ["Ga", 0.6667, 0.6667, 0.4138], ["Ga", 0.8333, 1.0, 0.4138], ["Ga", 0.6667, 0.1667, 0.4138], ["Ga", 0.8333, 0.5, 0.4138], ["Ga", 0.0, 0.8333, 0.4138], ["Ga", 1.0, 0.3333, 0.4138], ["N", 0.0, 0.5, 0.4008], ["N", 0.1667, 0.8333, 0.4008], ["N", 0.0, 0.0, 0.4008], ["N", 0.1667, 0.3333, 0.4008], ["N", 0.3333, 0.6667, 0.4008], ["N", 0.3333, 0.1667, 0.4008], ["N", 0.5, 0.5, 0.4008], ["N", 0.6667, 0.8333, 0.4008], ["N", 0.5, 0.0, 0.4008], ["N", 0.6667, 0.3333, 0.4008], ["N", 0.8333, 0.6667, 0.4008], ["N", 0.8333, 0.1667, 0.4008], ["Ga", 0.0, 0.5, 0.3608], ["Ga", 0.1667, 0.8333, 0.3608], ["Ga", 0.0, 0.0, 0.3608], ["Ga", 0.1667, 0.3333, 0.3608], ["Ga", 0.3333, 0.6667, 0.3608], ["Ga", 0.3333, 0.1667, 0.3608], ["Ga", 0.5, 0.5, 0.3608], ["Ga", 0.6667, 0.8333, 0.3608], ["Ga", 0.5, 0.0, 0.3608], ["Ga", 0.6667, 0.3333, 0.3608], ["Ga", 0.8333, 0.6667, 0.3608], ["Ga", 0.8333, 0.1667, 0.3608], ["N", 0.1667, 0.6667, 0.3477], ["N", 0.3333, 1.0, 0.3477], ["N", 0.1667, 0.1667, 0.3477], ["N", 0.3333, 0.5, 0.3477], ["N", 0.5, 0.8333, 0.3477], ["N", 0.5, 0.3333, 0.3477], ["N", 0.6667, 0.6667, 0.3477], ["N", 0.8333, 1.0, 0.3477], ["N", 0.6667, 0.1667, 0.3477], ["N", 0.8333, 0.5, 0.3477], ["N", 0.0, 0.8333, 0.3477], ["N", 1.0, 0.3333, 0.3477], ["H", 0.3333, 1.0, 0.3269], ["H", 0.1667, 0.1667, 0.3269], ["H", 0.3333, 0.5, 0.3269], ["H", 0.5, 0.8333, 0.3269], ["H", 0.6667, 0.6667, 0.3269], ["H", 0.6667, 0.1667, 0.3269], ["H", 0.8333, 0.5, 0.3269], ["H", 0.0, 0.8333, 0.3269], ["H", 1.0, 0.3333, 0.3269], ["Ga", 0.0013, 0.5, 0.0007], ["Ga", 0.1704, 0.8336, 0.0013], ["Ga", 0.0011, 0.0004, 0.9993], ["Ga", 0.1675, 0.3312, 0.001], ["Ga", 0.3356, 0.6667, 0.0013], ["Ga", 0.3348, 0.1646, 0.9991], ["Ga", 0.5026, 0.4993, 0.0014], ["Ga", 0.6716, 0.8329, 0.9995], ["Ga", 0.5016, 0.9982, 0.999], ["Ga", 0.667, 0.3323, 0.998], ["Ga", 0.8349, 0.6666, 0.999], ["Ga", 0.8335, 0.1674, 0.0012], ["N", 0.1687, 0.6667, 0.0138], ["N", 0.3368, 0.9999, 0.013], ["N", 0.1681, 0.1645, 0.0129], ["N", 0.3342, 0.4989, 0.0135], ["N", 0.5045, 0.8334, 0.0127], ["N", 0.5005, 0.3309, 0.0128], ["N", 0.6697, 0.6672, 0.0132], ["N", 0.8353, 0.0, 0.0129], ["N", 0.6655, 0.1659, 0.0128], ["N", 0.833, 0.4992, 0.0123], ["N", 0.002, 0.8338, 0.0127], ["N", 0.0016, 0.3332, 0.0137], ["Ga", 0.1668, 0.6666, 0.0534], ["Ga", 0.3343, 0.0005, 0.0529], ["Ga", 0.167, 0.166, 0.0528], ["Ga", 0.3335, 0.4998, 0.0533], ["Ga", 0.5012, 0.834, 0.0528], ["Ga", 0.5003, 0.3325, 0.0527], ["Ga", 0.6675, 0.6672, 0.053], ["Ga", 0.8337, 0.9998, 0.0529], ["Ga", 0.6661, 0.1668, 0.0527], ["Ga", 0.8327, 0.4997, 0.0525], ["Ga", 1.0, 0.8334, 0.0527], ["Ga", 0.0003, 0.3334, 0.0533], ["N", 0.0, 0.5, 0.0661], ["N", 0.1667, 0.8333, 0.0661], ["N", 0.0, 0.0, 0.0661], ["N", 0.1667, 0.3333, 0.0661], ["N", 0.3333, 0.6667, 0.0661], ["N", 0.3333, 0.1667, 0.0661], ["N", 0.5, 0.5, 0.0661], ["N", 0.6667, 0.8333, 0.0661], ["N", 0.5, 0.0, 0.0661], ["N", 0.6667, 0.3333, 0.0661], ["N", 0.8333, 0.6667, 0.0661], ["N", 0.8333, 0.1667, 0.0661], ["Ga", 0.0, 0.5, 0.1061], ["Ga", 0.1667, 0.8333, 0.1061], ["Ga", 0.0, 0.0, 0.1061], ["Ga", 0.1667, 0.3333, 0.1061], ["Ga", 0.3333, 0.6667, 0.1061], ["Ga", 0.3333, 0.1667, 0.1061], ["Ga", 0.5, 0.5, 0.1061], ["Ga", 0.6667, 0.8333, 0.1061], ["Ga", 0.5, 0.0, 0.1061], ["Ga", 0.6667, 0.3333, 0.1061], ["Ga", 0.8333, 0.6667, 0.1061], ["Ga", 0.8333, 0.1667, 0.1061], ["N", 0.1667, 0.6667, 0.1191], ["N", 0.3333, 1.0, 0.1191], ["N", 0.1667, 0.1667, 0.1191], ["N", 0.3333, 0.5, 0.1191], ["N", 0.5, 0.8333, 0.1191], ["N", 0.5, 0.3333, 0.1191], ["N", 0.6667, 0.6667, 0.1191], ["N", 0.8333, 1.0, 0.1191], ["N", 0.6667, 0.1667, 0.1191], ["N", 0.8333, 0.5, 0.1191], ["N", 0.0, 0.8333, 0.1191], ["N", 1.0, 0.3333, 0.1191], ["Ga", 0.1667, 0.6667, 0.1591], ["Ga", 0.3333, 1.0, 0.1591], ["Ga", 0.1667, 0.1667, 0.1591], ["Ga", 0.3333, 0.5, 0.1591], ["Ga", 0.5, 0.8333, 0.1591], ["Ga", 0.5, 0.3333, 0.1591], ["Ga", 0.6667, 0.6667, 0.1591], ["Ga", 0.8333, 1.0, 0.1591], ["Ga", 0.6667, 0.1667, 0.1591], ["Ga", 0.8333, 0.5, 0.1591], ["Ga", 0.0, 0.8333, 0.1591], ["Ga", 1.0, 0.3333, 0.1591], ["N", 0.0, 0.5, 0.1722], ["N", 0.1667, 0.8333, 0.1722], ["N", 0.0, 0.0, 0.1722], ["N", 0.1667, 0.3333, 0.1722], ["N", 0.3333, 0.6667, 0.1722], ["N", 0.3333, 0.1667, 0.1722], ["N", 0.5, 0.5, 0.1722], ["N", 0.6667, 0.8333, 0.1722], ["N", 0.5, 0.0, 0.1722], ["N", 0.6667, 0.3333, 0.1722], ["N", 0.8333, 0.6667, 0.1722], ["N", 0.8333, 0.1667, 0.1722], ["Ga", 0.0, 0.5, 0.2121], ["Ga", 0.1667, 0.8333, 0.2121], ["Ga", 0.0, 0.0, 0.2121], ["Ga", 0.1667, 0.3333, 0.2121], ["Ga", 0.3333, 0.6667, 0.2121], ["Ga", 0.3333, 0.1667, 0.2121], ["Ga", 0.5, 0.5, 0.2121], ["Ga", 0.6667, 0.8333, 0.2121], ["Ga", 0.5, 0.0, 0.2121], ["Ga", 0.6667, 0.3333, 0.2121], ["Ga", 0.8333, 0.6667, 0.2121], ["Ga", 0.8333, 0.1667, 0.2121], ["N", 0.1667, 0.6667, 0.2252], ["N", 0.3333, 1.0, 0.2252], ["N", 0.1667, 0.1667, 0.2252], ["N", 0.3333, 0.5, 0.2252], ["N", 0.5, 0.8333, 0.2252], ["N", 0.5, 0.3333, 0.2252], ["N", 0.6667, 0.6667, 0.2252], ["N", 0.8333, 1.0, 0.2252], ["N", 0.6667, 0.1667, 0.2252], ["N", 0.8333, 0.5, 0.2252], ["N", 0.0, 0.8333, 0.2252], ["N", 1.0, 0.3333, 0.2252], ["H", 0.3333, 1.0, 0.246], ["H", 0.1667, 0.1667, 0.246], ["H", 0.3333, 0.5, 0.246], ["H", 0.5, 0.8333, 0.246], ["H", 0.6667, 0.6667, 0.246], ["H", 0.6667, 0.1667, 0.246], ["H", 0.8333, 0.5, 0.246], ["H", 0.0, 0.8333, 0.246], ["H", 1.0, 0.3333, 0.246], ["Zn", 0.3486, 0.5462, 0.7953], ["Zn", 0.8603, 0.1434, 0.7497], ["O", 0.5905, 0.1577, 0.7416], ["O", 0.8363, 0.7942, 0.6588], ["Sc", 0.0188, 0.8352, 0.9427], ["Zn", 0.0126, 0.3477, 0.6262], ["O", 0.9845, 0.6243, 0.6557], ["Zn", 0.877, 0.39, 0.8496], ["O", 0.7024, 0.0339, 0.9144], ["Zn", 0.3507, 0.3103, 0.6933], ["O", 0.3503, 0.3412, 0.9211], ["Zn", 0.0962, 0.0335, 0.7383], ["O", 0.884, 0.3339, 0.7524], ["O", 0.416, 0.204, 0.8355], ["O", 0.6879, 0.6468, 0.7137], ["O", 0.5374, 0.3183, 0.7077], ["Zn", 0.5706, 0.0616, 0.8872], ["Sc", 0.0056, 0.5045, 0.6855], ["Zn", 0.2007, 0.4479, 0.8804], ["O", 0.1464, 0.9769, 0.6564], ["Zn", 0.6696, 0.1581, 0.6266], ["O", 0.3305, 0.3294, 0.6543], ["O", 0.507, 0.1423, 0.9141], ["Zn", 0.4175, 0.743, 0.8934], ["Sc", 0.3887, 0.8022, 0.838], ["O", 0.4962, 0.9971, 0.6095], ["Sc", 0.396, 0.1355, 0.7329], ["Zn", 0.5195, 0.8319, 0.9448], ["O", 0.6714, 0.025, 0.653], ["O", 0.3398, 0.6681, 0.9632], ["Zn", 0.501, 0.3261, 0.9428], ["O", 0.4933, 0.506, 0.6105], ["O", 0.0206, 0.503, 0.9634], ["Zn", 0.5011, 0.3478, 0.6317], ["Zn", 0.5411, 0.4645, 0.7315], ["Zn", 0.5948, 0.1778, 0.829], ["Zn", 0.6671, 0.652, 0.9437], ["O", 0.3303, 0.1536, 0.9611], ["O", 0.5352, 0.7787, 0.7165], ["Zn", 0.5403, 0.6451, 0.6906], ["O", 0.8415, 0.6878, 0.9614], ["Zn", 0.9772, 0.9536, 0.6826], ["Sc", 0.3434, 0.9999, 0.9345], ["Zn", 0.6662, 0.1678, 0.9414], ["Zn", 0.2002, 0.8099, 0.7587], ["O", 0.0429, 0.16, 0.7545], ["O", 0.6785, 0.3321, 0.8048], ["O", 0.3888, 0.4876, 0.7112], ["O", 0.7199, 0.2027, 0.8608], ["Sc", 0.5011, 0.85, 0.6378], ["O", 0.9304, 0.5511, 0.8717], ["O", 0.6626, 0.3215, 0.6127], ["Sc", 0.0036, 0.337, 0.9422], ["Zn", 0.517, 0.9076, 0.7843], ["O", 0.1577, 0.5791, 0.7137], ["O", 0.5001, 0.6702, 0.6541], ["Zn", 0.076, 0.3475, 0.8252], ["Zn", 0.5582, 0.3737, 0.7837], ["O", 0.1435, 0.489, 0.6533], ["O", 0.2284, 0.9904, 0.7565], ["O", 0.4926, 0.6616, 0.9179], ["Zn", 0.9906, 0.8273, 0.6306], ["O", 0.8597, 0.3331, 0.9142], ["O", 0.243, 0.4972, 0.7621], ["O", 0.4036, 0.3135, 0.7583], ["O", 0.9764, 0.1098, 0.6607], ["O", 0.6837, 0.8355, 0.9608], ["Sc", 0.1708, 0.1644, 0.9355], ["Sc", 0.3244, 0.4964, 0.6359], ["O", 0.8425, 0.3129, 0.6886], ["O", 0.3289, 0.6641, 0.6116], ["O", 0.6785, 0.96, 0.7621], ["O", 0.5051, 0.5018, 0.9638], ["Sc", 0.1576, 0.1532, 0.6374], ["O", 0.1646, 0.994, 0.9193], ["O", 0.2555, 0.6368, 0.8655], ["Sc", 0.7225, 0.3355, 0.721], ["O", 0.3746, 0.8081, 0.7546], ["O", 0.5239, 0.5089, 0.8056], ["O", 0.6567, 0.3227, 0.9604], ["O", 0.3338, 0.1601, 0.6127], ["O", 0.514, 0.8925, 0.8676], ["Zn", 0.3104, 0.0166, 0.8342], ["O", 0.849, 0.1817, 0.6107], ["Sc", 0.8619, 0.6663, 0.7411], ["O", 0.1749, 0.8303, 0.9629], ["O", 0.4977, 0.9857, 0.9608], ["Zn", 0.4985, 0.4899, 0.8957], ["Sc", 0.8527, 0.4355, 0.7835], ["Zn", 0.0676, 0.4951, 0.7479], ["Sc", 0.8625, 0.187, 0.8902], ["Zn", 0.8336, 0.0183, 0.9431], ["O", 0.6679, 0.5267, 0.9124], ["O", 0.1772, 0.497, 0.9193], ["O", 0.2166, 0.8388, 0.8469], ["O", 0.8281, 0.669, 0.6087], ["O", 0.0232, 0.3113, 0.8633], ["O", 0.9647, 0.4207, 0.814], ["O", 0.9914, 0.4999, 0.6089], ["O", 0.397, 0.9814, 0.7076], ["Zn", 0.835, 0.0079, 0.63], ["Sc", 0.6706, 0.6702, 0.6328], ["O", 0.1475, 0.8198, 0.6087], ["O", 0.9999, 0.1743, 0.918], ["O", 0.3222, 0.8437, 0.6519], ["Zn", 0.2698, 0.9655, 0.6821], ["O", 0.7637, 0.7488, 0.7661], ["Zn", 0.6301, 0.7005, 0.7927], ["Sc", 0.1312, 0.7112, 0.8787], ["Zn", 0.7955, 0.6202, 0.6815], ["O", 0.0188, 0.6813, 0.9176], ["O", 0.4662, 0.9854, 0.8151], ["O", 0.17, 0.3253, 0.6111], ["Sc", 0.3404, 0.4977, 0.9422], ["Sc", 0.3932, 0.3692, 0.8331], ["Zn", 0.2223, 0.3019, 0.7649], ["O", 0.7704, 0.0362, 0.7146], ["O", 0.668, 0.8405, 0.6116], ["Sc", 0.1578, 0.6675, 0.6331], ["O", 0.2374, 0.1231, 0.7067], ["O", 0.3735, 0.4524, 0.8669], ["O", 0.6645, 0.5011, 0.6522], ["O", 0.001, 0.0013, 0.6107], ["Sc", 0.34, 0.63, 0.7299], ["O", 0.8359, 0.1763, 0.9636], ["O", 0.0152, 0.6395, 0.7632], ["Sc", 0.8394, 0.5051, 0.9085], ["Zn", 0.8253, 0.1338, 0.6807], ["Zn", 0.825, 0.5059, 0.6289], ["O", 0.1698, 0.3279, 0.9629], ["Sc", 0.7375, 0.8503, 0.733], ["O", 0.7196, 0.4696, 0.7551], ["Sc", 0.5502, 0.9691, 0.7272], ["Zn", 0.3162, 0.9809, 0.6252], ["O", 0.4775, 0.7323, 0.8075], ["O", 0.0007, 0.001, 0.9608], ["Sc", 0.1741, 0.6625, 0.9411], ["O", 0.2322, 0.3521, 0.8102], ["O", 0.8771, 0.5531, 0.7089], ["O", 0.936, 0.8758, 0.7198], ["O", 0.3011, 0.8125, 0.9129]]}, "structure_after_r2scan": {"lattice_angstrom": [[9.567, 5.524, 0.0], [-9.567, 5.524, 0.0], [0.0, 0.0, 48.973]], "sites_fractional": [["Ga", 0.9977, 0.5005, 0.5716], ["Ga", 0.1616, 0.831, 0.5715], ["Ga", 0.9992, 0.9993, 0.5735], ["Ga", 0.1672, 0.3318, 0.5731], ["Ga", 0.3317, 0.666, 0.5735], ["Ga", 0.3328, 0.1657, 0.5746], ["Ga", 0.4978, 0.5008, 0.573], ["Ga", 0.666, 0.8348, 0.5734], ["Ga", 0.4983, 0.9984, 0.572], ["Ga", 0.6653, 0.3316, 0.5741], ["Ga", 0.8316, 0.6673, 0.5716], ["Ga", 0.8364, 0.1694, 0.5726], ["N", 0.1665, 0.6665, 0.5594], ["N", 0.3313, 1.0, 0.56], ["N", 0.1675, 0.1656, 0.5604], ["N", 0.3313, 0.4996, 0.56], ["N", 0.4985, 0.8317, 0.5599], ["N", 0.499, 0.3325, 0.561], ["N", 0.6639, 0.6676, 0.5598], ["N", 0.8331, 0.0009, 0.5602], ["N", 0.6672, 0.1669, 0.5602], ["N", 0.8291, 0.4981, 0.5596], ["N", 0.9974, 0.834, 0.559], ["N", 0.0022, 0.3345, 0.5596], ["Ga", 0.1672, 0.6667, 0.5198], ["Ga", 0.3331, 0.0006, 0.5201], ["Ga", 0.1671, 0.1665, 0.5204], ["Ga", 0.3329, 0.5001, 0.5202], ["Ga", 0.4998, 0.8327, 0.5201], ["Ga", 0.4998, 0.3331, 0.5206], ["Ga", 0.6661, 0.6669, 0.52], ["Ga", 0.8333, 0.9999, 0.5202], ["Ga", 0.6671, 0.1671, 0.5201], ["Ga", 0.8323, 0.4994, 0.5199], ["Ga", 0.9996, 0.8338, 0.5196], ["Ga", 0.0007, 0.3334, 0.5199], ["N", 0.0, 0.5, 0.5068], ["N", 0.1667, 0.8333, 0.5068], ["N", 0.0, 0.0, 0.5068], ["N", 0.1667, 0.3333, 0.5068], ["N", 0.3333, 0.6667, 0.5068], ["N", 0.3333, 0.1667, 0.5068], ["N", 0.5, 0.5, 0.5068], ["N", 0.6667, 0.8333, 0.5068], ["N", 0.5, 0.0, 0.5068], ["N", 0.6667, 0.3333, 0.5068], ["N", 0.8333, 0.6667, 0.5068], ["N", 0.8333, 0.1667, 0.5068], ["Ga", 0.0, 0.5, 0.4669], ["Ga", 0.1667, 0.8333, 0.4669], ["Ga", 0.0, 0.0, 0.4669], ["Ga", 0.1667, 0.3333, 0.4669], ["Ga", 0.3333, 0.6667, 0.4669], ["Ga", 0.3333, 0.1667, 0.4669], ["Ga", 0.5, 0.5, 0.4669], ["Ga", 0.6667, 0.8333, 0.4669], ["Ga", 0.5, 0.0, 0.4669], ["Ga", 0.6667, 0.3333, 0.4669], ["Ga", 0.8333, 0.6667, 0.4669], ["Ga", 0.8333, 0.1667, 0.4669], ["N", 0.1667, 0.6667, 0.4538], ["N", 0.3333, 1.0, 0.4538], ["N", 0.1667, 0.1667, 0.4538], ["N", 0.3333, 0.5, 0.4538], ["N", 0.5, 0.8333, 0.4538], ["N", 0.5, 0.3333, 0.4538], ["N", 0.6667, 0.6667, 0.4538], ["N", 0.8333, 1.0, 0.4538], ["N", 0.6667, 0.1667, 0.4538], ["N", 0.8333, 0.5, 0.4538], ["N", 0.0, 0.8333, 0.4538], ["N", 1.0, 0.3333, 0.4538], ["Ga", 0.1667, 0.6667, 0.4138], ["Ga", 0.3333, 1.0, 0.4138], ["Ga", 0.1667, 0.1667, 0.4138], ["Ga", 0.3333, 0.5, 0.4138], ["Ga", 0.5, 0.8333, 0.4138], ["Ga", 0.5, 0.3333, 0.4138], ["Ga", 0.6667, 0.6667, 0.4138], ["Ga", 0.8333, 1.0, 0.4138], ["Ga", 0.6667, 0.1667, 0.4138], ["Ga", 0.8333, 0.5, 0.4138], ["Ga", 0.0, 0.8333, 0.4138], ["Ga", 1.0, 0.3333, 0.4138], ["N", 0.0, 0.5, 0.4008], ["N", 0.1667, 0.8333, 0.4008], ["N", 0.0, 0.0, 0.4008], ["N", 0.1667, 0.3333, 0.4008], ["N", 0.3333, 0.6667, 0.4008], ["N", 0.3333, 0.1667, 0.4008], ["N", 0.5, 0.5, 0.4008], ["N", 0.6667, 0.8333, 0.4008], ["N", 0.5, 0.0, 0.4008], ["N", 0.6667, 0.3333, 0.4008], ["N", 0.8333, 0.6667, 0.4008], ["N", 0.8333, 0.1667, 0.4008], ["Ga", 0.0, 0.5, 0.3608], ["Ga", 0.1667, 0.8333, 0.3608], ["Ga", 0.0, 0.0, 0.3608], ["Ga", 0.1667, 0.3333, 0.3608], ["Ga", 0.3333, 0.6667, 0.3608], ["Ga", 0.3333, 0.1667, 0.3608], ["Ga", 0.5, 0.5, 0.3608], ["Ga", 0.6667, 0.8333, 0.3608], ["Ga", 0.5, 0.0, 0.3608], ["Ga", 0.6667, 0.3333, 0.3608], ["Ga", 0.8333, 0.6667, 0.3608], ["Ga", 0.8333, 0.1667, 0.3608], ["N", 0.1667, 0.6667, 0.3477], ["N", 0.3333, 1.0, 0.3477], ["N", 0.1667, 0.1667, 0.3477], ["N", 0.3333, 0.5, 0.3477], ["N", 0.5, 0.8333, 0.3477], ["N", 0.5, 0.3333, 0.3477], ["N", 0.6667, 0.6667, 0.3477], ["N", 0.8333, 1.0, 0.3477], ["N", 0.6667, 0.1667, 0.3477], ["N", 0.8333, 0.5, 0.3477], ["N", 0.0, 0.8333, 0.3477], ["N", 1.0, 0.3333, 0.3477], ["H", 0.3333, 1.0, 0.3269], ["H", 0.1667, 0.1667, 0.3269], ["H", 0.3333, 0.5, 0.3269], ["H", 0.5, 0.8333, 0.3269], ["H", 0.6667, 0.6667, 0.3269], ["H", 0.6667, 0.1667, 0.3269], ["H", 0.8333, 0.5, 0.3269], ["H", 0.0, 0.8333, 0.3269], ["H", 1.0, 0.3333, 0.3269], ["Ga", 0.0011, 0.5008, 0.0008], ["Ga", 0.17, 0.8346, 0.0013], ["Ga", 0.0008, 0.0014, 0.9992], ["Ga", 0.1673, 0.3319, 0.0009], ["Ga", 0.3354, 0.6675, 0.0013], ["Ga", 0.3347, 0.1657, 0.9989], ["Ga", 0.5022, 0.5, 0.0013], ["Ga", 0.6715, 0.834, 0.9993], ["Ga", 0.5011, 0.999, 0.999], ["Ga", 0.6663, 0.3329, 0.9979], ["Ga", 0.8343, 0.6671, 0.999], ["Ga", 0.8332, 0.1683, 0.0012], ["N", 0.1687, 0.6678, 0.0137], ["N", 0.3365, 0.0009, 0.013], ["N", 0.1681, 0.1653, 0.0128], ["N", 0.3339, 0.4996, 0.0134], ["N", 0.5044, 0.8343, 0.0127], ["N", 0.5004, 0.3318, 0.0128], ["N", 0.6694, 0.6682, 0.0131], ["N", 0.8353, 0.001, 0.0129], ["N", 0.6652, 0.1667, 0.0128], ["N", 0.8328, 0.4999, 0.0122], ["N", 0.0017, 0.8346, 0.0126], ["N", 0.0018, 0.3341, 0.0137], ["Ga", 0.1668, 0.6668, 0.0533], ["Ga", 0.3343, 0.0007, 0.0528], ["Ga", 0.167, 0.1661, 0.0527], ["Ga", 0.3333, 0.4998, 0.0532], ["Ga", 0.5012, 0.8342, 0.0527], ["Ga", 0.5002, 0.3326, 0.0526], ["Ga", 0.6674, 0.6673, 0.0529], ["Ga", 0.8337, 0.9999, 0.0528], ["Ga", 0.6659, 0.1669, 0.0526], ["Ga", 0.8325, 0.4998, 0.0524], ["Ga", 0.9998, 0.8335, 0.0526], ["Ga", 0.0004, 0.3335, 0.0532], ["N", 0.0, 0.5, 0.0661], ["N", 0.1667, 0.8333, 0.0661], ["N", 0.0, 0.0, 0.0661], ["N", 0.1667, 0.3333, 0.0661], ["N", 0.3333, 0.6667, 0.0661], ["N", 0.3333, 0.1667, 0.0661], ["N", 0.5, 0.5, 0.0661], ["N", 0.6667, 0.8333, 0.0661], ["N", 0.5, 0.0, 0.0661], ["N", 0.6667, 0.3333, 0.0661], ["N", 0.8333, 0.6667, 0.0661], ["N", 0.8333, 0.1667, 0.0661], ["Ga", 0.0, 0.5, 0.1061], ["Ga", 0.1667, 0.8333, 0.1061], ["Ga", 0.0, 0.0, 0.1061], ["Ga", 0.1667, 0.3333, 0.1061], ["Ga", 0.3333, 0.6667, 0.1061], ["Ga", 0.3333, 0.1667, 0.1061], ["Ga", 0.5, 0.5, 0.1061], ["Ga", 0.6667, 0.8333, 0.1061], ["Ga", 0.5, 0.0, 0.1061], ["Ga", 0.6667, 0.3333, 0.1061], ["Ga", 0.8333, 0.6667, 0.1061], ["Ga", 0.8333, 0.1667, 0.1061], ["N", 0.1667, 0.6667, 0.1191], ["N", 0.3333, 1.0, 0.1191], ["N", 0.1667, 0.1667, 0.1191], ["N", 0.3333, 0.5, 0.1191], ["N", 0.5, 0.8333, 0.1191], ["N", 0.5, 0.3333, 0.1191], ["N", 0.6667, 0.6667, 0.1191], ["N", 0.8333, 1.0, 0.1191], ["N", 0.6667, 0.1667, 0.1191], ["N", 0.8333, 0.5, 0.1191], ["N", 0.0, 0.8333, 0.1191], ["N", 1.0, 0.3333, 0.1191], ["Ga", 0.1667, 0.6667, 0.1591], ["Ga", 0.3333, 1.0, 0.1591], ["Ga", 0.1667, 0.1667, 0.1591], ["Ga", 0.3333, 0.5, 0.1591], ["Ga", 0.5, 0.8333, 0.1591], ["Ga", 0.5, 0.3333, 0.1591], ["Ga", 0.6667, 0.6667, 0.1591], ["Ga", 0.8333, 1.0, 0.1591], ["Ga", 0.6667, 0.1667, 0.1591], ["Ga", 0.8333, 0.5, 0.1591], ["Ga", 0.0, 0.8333, 0.1591], ["Ga", 1.0, 0.3333, 0.1591], ["N", 0.0, 0.5, 0.1722], ["N", 0.1667, 0.8333, 0.1722], ["N", 0.0, 0.0, 0.1722], ["N", 0.1667, 0.3333, 0.1722], ["N", 0.3333, 0.6667, 0.1722], ["N", 0.3333, 0.1667, 0.1722], ["N", 0.5, 0.5, 0.1722], ["N", 0.6667, 0.8333, 0.1722], ["N", 0.5, 0.0, 0.1722], ["N", 0.6667, 0.3333, 0.1722], ["N", 0.8333, 0.6667, 0.1722], ["N", 0.8333, 0.1667, 0.1722], ["Ga", 0.0, 0.5, 0.2121], ["Ga", 0.1667, 0.8333, 0.2121], ["Ga", 0.0, 0.0, 0.2121], ["Ga", 0.1667, 0.3333, 0.2121], ["Ga", 0.3333, 0.6667, 0.2121], ["Ga", 0.3333, 0.1667, 0.2121], ["Ga", 0.5, 0.5, 0.2121], ["Ga", 0.6667, 0.8333, 0.2121], ["Ga", 0.5, 0.0, 0.2121], ["Ga", 0.6667, 0.3333, 0.2121], ["Ga", 0.8333, 0.6667, 0.2121], ["Ga", 0.8333, 0.1667, 0.2121], ["N", 0.1667, 0.6667, 0.2252], ["N", 0.3333, 1.0, 0.2252], ["N", 0.1667, 0.1667, 0.2252], ["N", 0.3333, 0.5, 0.2252], ["N", 0.5, 0.8333, 0.2252], ["N", 0.5, 0.3333, 0.2252], ["N", 0.6667, 0.6667, 0.2252], ["N", 0.8333, 1.0, 0.2252], ["N", 0.6667, 0.1667, 0.2252], ["N", 0.8333, 0.5, 0.2252], ["N", 0.0, 0.8333, 0.2252], ["N", 1.0, 0.3333, 0.2252], ["H", 0.3333, 1.0, 0.246], ["H", 0.1667, 0.1667, 0.246], ["H", 0.3333, 0.5, 0.246], ["H", 0.5, 0.8333, 0.246], ["H", 0.6667, 0.6667, 0.246], ["H", 0.6667, 0.1667, 0.246], ["H", 0.8333, 0.5, 0.246], ["H", 0.0, 0.8333, 0.246], ["H", 1.0, 0.3333, 0.246], ["Zn", 0.3475, 0.5508, 0.7957], ["Zn", 0.8564, 0.1483, 0.7504], ["O", 0.5863, 0.1621, 0.7425], ["O", 0.8321, 0.796, 0.6593], ["Sc", 0.0168, 0.8361, 0.9426], ["Zn", 0.0111, 0.3497, 0.6264], ["O", 0.9833, 0.6292, 0.6555], ["Zn", 0.8769, 0.3964, 0.8492], ["O", 0.7015, 0.0396, 0.9146], ["Zn", 0.3454, 0.3152, 0.6941], ["O", 0.3484, 0.3423, 0.9208], ["Zn", 0.0906, 0.0384, 0.7396], ["O", 0.8792, 0.3378, 0.7524], ["O", 0.415, 0.2108, 0.8357], ["O", 0.6839, 0.6508, 0.7142], ["O", 0.5316, 0.321, 0.7083], ["Zn", 0.5682, 0.0678, 0.8873], ["Sc", 0.0011, 0.5077, 0.6857], ["Zn", 0.1981, 0.4537, 0.8801], ["O", 0.1438, 0.979, 0.6569], ["Zn", 0.6685, 0.1587, 0.6266], ["O", 0.3263, 0.3292, 0.6547], ["O", 0.5053, 0.1482, 0.9146], ["Zn", 0.4174, 0.7478, 0.8934], ["Sc", 0.386, 0.8097, 0.8383], ["O", 0.4957, 0.9983, 0.6096], ["Sc", 0.3933, 0.1426, 0.7345], ["Zn", 0.5177, 0.8326, 0.9449], ["O", 0.6712, 0.0258, 0.653], ["O", 0.3386, 0.669, 0.9633], ["Zn", 0.5013, 0.3253, 0.9415], ["O", 0.4916, 0.5059, 0.6107], ["O", 0.0205, 0.5047, 0.9636], ["Zn", 0.4987, 0.3477, 0.6321], ["Zn", 0.5369, 0.4687, 0.7321], ["Zn", 0.593, 0.1868, 0.8296], ["Zn", 0.6649, 0.6524, 0.9438], ["O", 0.3284, 0.1543, 0.9611], ["O", 0.5312, 0.7837, 0.7169], ["Zn", 0.5369, 0.65, 0.6912], ["O", 0.8396, 0.6883, 0.9614], ["Zn", 0.9687, 0.9553, 0.6833], ["Sc", 0.3417, 0.0018, 0.9347], ["Zn", 0.6653, 0.1686, 0.9415], ["Zn", 0.1955, 0.8134, 0.759], ["O", 0.0378, 0.1636, 0.7562], ["O", 0.6786, 0.345, 0.8061], ["O", 0.3858, 0.4925, 0.7119], ["O", 0.7189, 0.2089, 0.8612], ["Sc", 0.5001, 0.8503, 0.6377], ["O", 0.9289, 0.5559, 0.8716], ["O", 0.6626, 0.3228, 0.6129], ["Sc", 0.0028, 0.3388, 0.9422], ["Zn", 0.5124, 0.9131, 0.7849], ["O", 0.1522, 0.5802, 0.7141], ["O", 0.4981, 0.6704, 0.6543], ["Zn", 0.0713, 0.3468, 0.8247], ["Zn", 0.5578, 0.3832, 0.7842], ["O", 0.1412, 0.4907, 0.6536], ["O", 0.2237, 0.9946, 0.7573], ["O", 0.4908, 0.664, 0.9177], ["Zn", 0.9893, 0.8251, 0.6318], ["O", 0.8612, 0.3385, 0.9142], ["O", 0.2407, 0.5023, 0.7627], ["O", 0.4008, 0.3174, 0.7592], ["O", 0.9739, 0.1122, 0.6612], ["O", 0.6831, 0.8379, 0.9606], ["Sc", 0.1689, 0.1656, 0.9351], ["Sc", 0.322, 0.4969, 0.6362], ["O", 0.837, 0.3158, 0.6887], ["O", 0.3274, 0.6633, 0.6116], ["O", 0.6732, 0.9625, 0.7627], ["O", 0.5033, 0.5032, 0.9638], ["Sc", 0.1541, 0.1541, 0.6377], ["O", 0.1625, 0.9942, 0.9193], ["O", 0.2541, 0.6436, 0.8657], ["Sc", 0.7186, 0.3396, 0.7214], ["O", 0.3709, 0.8145, 0.7547], ["O", 0.5195, 0.5168, 0.8056], ["O", 0.6541, 0.3217, 0.9605], ["O", 0.3335, 0.1609, 0.6133], ["O", 0.5127, 0.8989, 0.868], ["Zn", 0.308, 0.0226, 0.8333], ["O", 0.8486, 0.1826, 0.6108], ["Sc", 0.8587, 0.6712, 0.7416], ["O", 0.1728, 0.8316, 0.963], ["O", 0.4953, 0.986, 0.9609], ["Zn", 0.4959, 0.4921, 0.8954], ["Sc", 0.85, 0.4411, 0.7836], ["Zn", 0.0644, 0.4965, 0.7484], ["Sc", 0.8613, 0.1927, 0.8898], ["Zn", 0.8329, 0.0208, 0.9428], ["O", 0.6635, 0.5252, 0.9126], ["O", 0.1758, 0.4988, 0.9194], ["O", 0.2153, 0.8469, 0.8474], ["O", 0.8269, 0.6699, 0.609], ["O", 0.0212, 0.3162, 0.8632], ["O", 0.9603, 0.4201, 0.8136], ["O", 0.9903, 0.501, 0.609], ["O", 0.3929, 0.9883, 0.7081], ["Zn", 0.8327, 0.0086, 0.6304], ["Sc", 0.6683, 0.6705, 0.6329], ["O", 0.1475, 0.8225, 0.609], ["O", 0.9982, 0.1762, 0.9178], ["O", 0.3232, 0.8419, 0.6517], ["Zn", 0.2627, 0.9821, 0.6846], ["O", 0.7604, 0.7538, 0.7665], ["Zn", 0.6275, 0.7103, 0.7932], ["Sc", 0.1297, 0.7176, 0.8788], ["Zn", 0.7877, 0.6206, 0.682], ["O", 0.0173, 0.6828, 0.9177], ["O", 0.4645, 0.9938, 0.8156], ["O", 0.1681, 0.3258, 0.6114], ["Sc", 0.3393, 0.4987, 0.942], ["Sc", 0.3904, 0.3743, 0.8332], ["Zn", 0.2189, 0.3059, 0.7661], ["O", 0.7659, 0.0412, 0.7154], ["O", 0.6666, 0.8398, 0.6116], ["Sc", 0.1583, 0.6703, 0.6334], ["O", 0.2315, 0.1278, 0.7078], ["O", 0.371, 0.4578, 0.8669], ["O", 0.6628, 0.5013, 0.6524], ["O", 0.9989, 0.0011, 0.6112], ["Sc", 0.3359, 0.6346, 0.7304], ["O", 0.8359, 0.178, 0.9637], ["O", 0.0105, 0.6427, 0.7635], ["Sc", 0.8377, 0.5073, 0.9082], ["Zn", 0.8222, 0.1371, 0.6812], ["Zn", 0.8238, 0.5063, 0.6291], ["O", 0.1691, 0.3294, 0.9628], ["Sc", 0.7331, 0.8544, 0.7335], ["O", 0.7153, 0.4737, 0.7553], ["Sc", 0.545, 0.9733, 0.7278], ["Zn", 0.3161, 0.9818, 0.6265], ["O", 0.4729, 0.7382, 0.808], ["O", 0.9997, 0.0025, 0.9608], ["Sc", 0.1728, 0.6638, 0.9412], ["O", 0.229, 0.3531, 0.8101], ["O", 0.8731, 0.5573, 0.7091], ["O", 0.9324, 0.8808, 0.7205], ["O", 0.2998, 0.8152, 0.9131]]}, "definitions": "The barrier for holes is the channel's valence edge less the insulator's, and that for electrons is the insulator's conduction edge less the channel's. By our own rule, the glass's valence edge passes over one filled level for every 20 anions, which in oxides usually puts it 0.2 to 0.7 eV under the highest, and with nitrogen can put it further. Its conduction edge passes over up to as many empty levels that are spread over fewer than ten atoms.", "run_times": ["r²SCAN and HSE06 on the channel's crystal (4 atoms): 11 s on 16 vCPUs (Intel Xeon).", "melt, quench and vibrations of the glass with PET-MAD, 6 runs (121 atoms): 1,532 to 2,779 s each on 4 vCPUs (AMD EPYC, Intel Xeon).", "r²SCAN relaxation of the glass in the DFT code, 6 runs (121 atoms): 198 to 556 s each on 16 vCPUs (AMD EPYC, Intel Xeon).", "levels of the glass in the DFT code, once with HSE06 and twice with dielectric-dependent PBE0, 6 runs (121 atoms): 420 to 1,261 s each on 16 vCPUs (AMD EPYC, Intel Xeon).", "melt and quench of the insulator on the channel with PET-MAD, 10 runs (309 atoms): 1,055 to 1,613 s each on 16 vCPUs (AMD EPYC, Intel Xeon).", "r²SCAN relaxation of the stack in the DFT code, 10 runs (399 atoms): 296 to 3,161 s each on 16 vCPUs (AMD EPYC, Intel Xeon)."]}